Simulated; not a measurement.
{"formula": "CaBeB2O5", "space_group": "P2_1/c", "property": "spin–orbit splittings at the band edges", "method": {"name": "r²SCAN with spin–orbit coupling", "program": "dft", "known_error": "In our tests on 11 semiconductors with no atom heavier than tellurium, r²SCAN's split-off energies were typically 5% under the measured ones (in Carrier and Wei, arXiv:cond-mat/0403409), while its gaps are usually too narrow, and its spin splittings have had only one test against measurement (Sakano et al., arXiv:1205.3005)."}, "notes": ["The bands, and so the gap, were made self-consistent with spin–orbit coupling, with no atom moved.", "The crystal has an inversion, which with time reversal keeps every level twofold, so no band's spins are split.", "Coordinates of k are in the reciprocal axes of the conventional cell.", "The remaining notes are on the crystal's structure and ground state.", "The gap in r²SCAN is typically 20 to 30% too narrow, by our tests."], "structure": {"cell": {"a": 5.183, "b": 3.73, "c": 17.171, "beta": 99.62}, "sites": [["Ca", "4e", 0.225, 0.1298, 0.4268], ["Be", "4e", 0.1055, 0.2498, 0.2109], ["B", "4e", 0.2955, 0.5187, 0.5954], ["B", "4e", 0.4032, 0.7336, 0.7874], ["O", "4e", 0.0753, 0.0854, 0.1236], ["O", "4e", 0.16, 0.5358, 0.783], ["O", "4e", 0.2886, 0.7326, 0.5316], ["O", "4e", 0.372, 0.0047, 0.7234], ["O", "4e", 0.4585, 0.6042, 0.3672]], "relaxed_in": "r²SCAN", "starting_structure": "a measured one from the Crystallography Open Database"}, "values": {"r²SCAN_gap_without_the_coupling_eV": 6.51, "r²SCAN_gap_with_the_coupling_eV": 6.51, "valence_top_at": "near k = (0.42, 0.44, −0.25)", "conduction_bottom_at": "Γ", "valence_spin_splitting_meV": 0, "valence_spin_splitting_coefficient_α_eV_Å": 0, "conduction_spin_splitting_meV": 0, "conduction_spin_splitting_coefficient_α_eV_Å": 0}, "ground_state": {"method": "r²SCAN", "program": "dft", "energy_above_hull_meV_per_atom": 0, "magnetic_order": "none"}, "notes_on_the_results": {"notes": ["Without the coupling, neither edge is a threefold level that lies clear of the other bands, so no split-off energy is given."]}, "run_times": {"this_property": ["r²SCAN+SOC single point with band energies (36 atoms, 32 k-points, with a search for the band edges over many further k-points): 23 s on 16 vCPUs (AMD EPYC)."]}}